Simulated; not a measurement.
{"formula": "AgGa5Al4", "space_group": "C2/m", "property": "orbital make-up of the electronic states", "method": {"name": "r²SCAN, with Löwdin's projections of the states", "program": "our DFT code", "known_error": "In our tests on 61 crystals, our DFT code and VASP agreed within 0.05 eV on a centre and 1 point on a share nine times in ten, but another choice of orbitals often changes a share by 10 to 60% of itself, and typically moves a centre by 0.1 eV, or by 0.3 for an early metal's d and 0.7 for a metal's p."}, "notes": ["Our DFT code projects the states on free atoms' orbitals, made orthogonal by Löwdin's method, and our own script averages over energy, so counts and shares are approximate.", "A shell's centre is the mean energy of the middle 80% of its filled states, over all its element's atoms, and its marks are the means around their 10% and 90% points. Its count includes its share of the bonds, so a formally empty shell has one too.", "Energies are from the Fermi level, and states are counted down to −12 eV, or −17 for Ga 4s, Ga 4p and Al 3p. A shell may have gaps between its marks, so its centre is a mean and needn't be a level. Weight in a distant band can pull a mark far out, and the centre too.", "Densities of states are of both spins, and are converged to about 5%, except beside narrow peaks and in dips. Those at the Fermi level are averaged over about 0.1 eV, so beside a steep edge they take in its tail.", "The rest of the states lies in shells that aren't named, such as most elements' outer s, or in no orbital, as between the atoms. Most metals' empty p shells aren't projected on, so their neighbours' counts and shares take in part of that weight."], "structure": {"cell": {"a": 13.573, "b": 3.826, "c": 7.948, "beta": 118.2}, "sites": [["Ag", "2a", 0, 0, 0], ["Ga", "2c", 0, 0, 0.5], ["Ga", "4i", 0.3231, 0, 0.8098], ["Ga", "4i", 0.3317, 0, 0.3708], ["Al", "4i", 0.1621, 0, 0.9028], ["Al", "4i", 0.4914, 0, 0.7367]], "relaxed_in": "r²SCAN", "starting_structure": "a calculated one from the Alexandria database"}, "values": {"filled_shells": {"Ag 4d": {"electrons_per_atom": 9.7, "centre_eV": -5.97, "lower_mark_eV": -6.9, "upper_mark_eV": -4.5}, "Ga 4s": {"electrons_per_atom": 1.2, "centre_eV": -5.8, "lower_mark_eV": -10.1, "upper_mark_eV": -1.3}, "Ga 4p": {"electrons_per_atom": 2.0, "centre_eV": -3.93, "lower_mark_eV": -8.8, "upper_mark_eV": -0.7}, "Al 3p": {"electrons_per_atom": 2.0, "centre_eV": -4.45, "lower_mark_eV": -9.2, "upper_mark_eV": -0.9}}, "states_at_the_fermi_level_per_eV_per_atom": 0.33, "mean_states_per_eV_per_atom_in_ranges_from_the_fermi_level": {"−1.5 to 0 eV": 0.34, "−0.3 to 0 eV": 0.3, "0 to 0.3 eV": 0.35, "0 to 1.5 eV": 0.36}, "shares_at_the_fermi_level_percent": {"Ga 4p": 41, "Al 3p": 25, "Ga 4s": 14, "Ag 4d": 2, "the rest": 19}, "states_at_the_fermi_level_per_eV_per_atom_of_its_element": {"Ag 4d": 0.067, "Ga 4s": 0.091, "Ga 4p": 0.27, "Al 3p": 0.2}}, "ground_state": {"method": "r²SCAN", "program": "our DFT code", "energy_above_hull_meV_per_atom": 120, "magnetic_order": "none"}, "notes_on_the_results": {"notes": ["Within 1.5 eV of the Fermi level the density of states, per eV and atom and averaged over about 0.1 eV, is highest (0.41) at the upper end of that range. Within 1.5 eV of the Fermi level it is lowest (0.30) at −0.20 eV.", "The remaining notes are on the crystal's structure and ground state.", "The crystal's relaxation began in space group P-1 with 10 atoms in the primitive cell, and ended within 0.03 Å of the higher symmetry of space group C2/m."]}, "run_times": {"this_property": ["Our DFT code, r²SCAN single point with density of states (10 atoms, 300 k-points, 1,980-point k-mesh for the density of states): 44 s on 16 vCPUs (AMD EPYC)."]}}